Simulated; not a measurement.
{"conductor": "Cu (fcc)", "boundary": "Σ3 (331)/(5 5 11)[1-10] asymmetric tilt boundary", "disorientation_deg": 60.0, "series": ["The resistance of grain boundaries in Cu (fcc): the misorientation of the (111) twin, on other planes through [1-10]", "The resistance of the Σ3 (331)/(5 5 11)[1-10] asymmetric tilt boundary in cubic conductors"], "method": "Landauer transmission at zero bias between two semi-infinite perfect crystals, from plane-wave PAW DFT in our DFT code, in r²SCAN, PBEsol and LAK (the meta-GGA of Lebeda, Aschebrock and Kümmel), all on one structure. The junction's potential comes from a slab of 204 atoms, with about 15 Å or more of each crystal, k-points that span 38 Å or more, a Gaussian smearing of 0.1 eV and no search for lower electronic states. In r²SCAN and PBEsol the program then solved that slab again with Fermi–Dirac occupations at 300 K, on k-points that it chose for an error of 1% in the resistance (465 inequivalent ones in r²SCAN, where the table of runs counts the first run's). Each crystal's potential comes from a bulk run of its own. The plane waves fade out smoothly around 450 eV in r²SCAN, 360 eV in PBEsol and 570 eV in LAK. The conductance per area, G, is averaged over the electrons' energies at 300 K, with the atoms at rest, and is summed over 817 inequivalent k-points in r²SCAN, which the program refined. With G₁ and G₂ the perfect crystals' ballistic conductances, the specific resistance is 1/G − (1/G₁ + 1/G₂)/2, a formula that takes the arriving electrons' directions to be randomised. 1 fΩ m² is 10⁻¹⁵ Ω m². In LAK we left out the program's second self-consistent run, at 300 K and on refined k-points.", "structure_found_by": "The clean boundary is flat, ordered and at 0 K. 1,029 trials on interatomic potentials, ranked by the learned potential PET-MAD, proposed its forms. r²SCAN relaxed the best in a periodic bicrystal, whose boundaries are about 14 Å apart, and this is the lowest that ended soundly, or the simplest that ties with it. It was then set between two perfect crystals at r²SCAN's lattice, which were held at the offset of that bicrystal's grains, and r²SCAN relaxed the 26 Å between them again, in a slab with about 7 Å or more of each.", "tests": "On 15 ordered grain boundaries in 11 conductors, 25 Å of each crystal in the slab changed the resistance by at most 0.5%. Relaxing a region about 10 Å thicker around each of those boundaries changed its resistance by at most 2%. As a second code, SIESTA with TBtrans repeated 200 of our smaller ordered boundaries in PBEsol, on the same structures and by the same formula. Of those, 95 had a guest, and 183 were drawn at random. It gave no result on 2 more. Our DFT code's whole resistance differed from SIESTA's by a median 1.3%, and by at most 20%.", "lab_check": "This method missed its lab check. As a share of what measured polycrystals show for each boundary crossed, which is itself uncertain by up to twofold, the median resistance of clean coincidence boundaries was about 90% in Al, 20% in Cu and 20% in Ni. Against less certain measurements it was about 50% in Au and 80% in Mo. Aluminium's coherent twin resisted 9 times as much as in its one measurement, in each of two programs. Earlier studies by this method missed too, as real boundaries in bulk metals resisted more than the calculated ones.", "results": {"r²SCAN": {"specific_resistance_fOhm_m2": 0.0954, "conductance_per_fOhm_m2": 1.032, "perfect_crystal's_ballistic_conductance_per_fOhm_m2": {"lower grain": 1.16, "upper grain": 1.13}, "percent_of_channels_reflected": {"lower grain": 10.9, "upper grain": 8.74}, "percent_that_must_reflect_for_want_of_a_channel_at_the_same_wavevector_of_this_cell": {"lower grain": 7.0, "upper grain": 5.0}, "program's_estimate_of_the_k_sum's_error_in_the_conductance_percent": 0.3}, "PBEsol": {"specific_resistance_fOhm_m2": 0.0946, "conductance_per_fOhm_m2": 1.034, "perfect_crystal's_ballistic_conductance_per_fOhm_m2": {"lower grain": 1.16, "upper grain": 1.13}, "percent_of_channels_reflected": {"lower grain": 10.8, "upper grain": 8.72}, "percent_that_must_reflect_for_want_of_a_channel_at_the_same_wavevector_of_this_cell": {"lower grain": 7.0, "upper grain": 5.0}, "program's_estimate_of_the_k_sum's_error_in_the_conductance_percent": 0.3}, "LAK": {"specific_resistance_fOhm_m2": 0.0989, "conductance_per_fOhm_m2": 1.026, "perfect_crystal's_ballistic_conductance_per_fOhm_m2": {"lower grain": 1.16, "upper grain": 1.13}, "percent_of_channels_reflected": {"lower grain": 11.3, "upper grain": 9.06}, "percent_that_must_reflect_for_want_of_a_channel_at_the_same_wavevector_of_this_cell": {"lower grain": 7.0, "upper grain": 5.0}, "program's_estimate_of_the_k_sum's_error_in_the_conductance_percent": 0.3}}, "range_across_methods_as_percent_of_their_mean": 4.5, "resistivity_that_one_such_boundary_across_a_line_every_10_nm_would_add_uOhm_cm": {"r²SCAN": 0.954, "PBEsol": 0.946, "LAK": 0.989}, "the_boundary": {"about": "In r²SCAN, for the clean boundary in the periodic bicrystal. A bond joins atoms within 3.05 Å. An atom is disturbed if its neighbours lie, as a root mean square, over a tenth of the shortest bond from their places in either grain.", "lattice_constants_A": [3.576, 3.576, 3.576], "energy_J_m2": 0.337, "excess_volume_A3_per_A2": 0.1, "repeat's_area_A2": 41.8, "the_boundary's_plane_is": "no mirror or glide plane", "disturbed_atoms_per_nm2": 28.7, "net_bonds_missing_per_nm2": 2.4, "shortest_distances_A": {"bicrystal": {"Cu–Cu": 2.43}, "bulk": {"Cu–Cu": 2.53}}}, "its_electrons": {"method": "r²SCAN", "percent_reflected_at_0.15_eV_below_the_Fermi_level_at_it_and_0.15_eV_above": [9.7, 9.8, 10], "least_and_most_Bader_charge_e": {"between_the_crystals": {"Cu": [-0.03, 0.02]}, "in_the_lower_crystal": {"Cu": 0.0}}}, "structure": {"repeat_in_the_plane_A": [[2.5284, 0.0, 0.0], [-1.2642, 16.5314, 0.0]], "lower_crystal": {"fills_the_heights_below_A": 1.267, "vectors_A": [[-2.5284, 0.0, 0.0], [-1.2642, -5.5105, 0.0], [1.2642, 2.0302, 0.8203]], "atoms_A": [["Cu", -0.632, 10.006, 6.599]]}, "atoms_between_A": [["Cu", 0.632, 14.352, 1.68], ["Cu", -0.632, 8.851, 1.675], ["Cu", 0.632, 3.336, 1.676], ["Cu", -0.632, 16.377, 2.5], ["Cu", 0.632, 10.88, 2.498], ["Cu", 1.896, 5.371, 2.492], ["Cu", 1.896, 1.877, 3.313], ["Cu", -0.632, 12.902, 3.325], ["Cu", 0.632, 7.41, 3.31], ["Cu", 0.632, 3.92, 4.126], ["Cu", 0.632, 14.921, 4.15], ["Cu", -0.632, 9.443, 4.141], ["Cu", 1.896, 5.967, 4.942], ["Cu", 0.632, 0.414, 4.959], ["Cu", 0.632, 11.463, 4.974], ["Cu", 0.632, 8.007, 5.774], ["Cu", 1.896, 2.455, 5.756], ["Cu", -0.632, 13.474, 5.804], ["Cu", -0.632, 10.036, 6.619], ["Cu", 0.632, 4.51, 6.563], ["Cu", 0.632, 15.484, 6.621], ["Cu", 1.896, 6.557, 7.393], ["Cu", 0.632, 0.98, 7.401], ["Cu", 0.632, 12.05, 7.465], ["Cu", 1.896, 3.036, 8.176], ["Cu", 0.632, 8.6, 8.245], ["Cu", -0.632, 14.048, 8.303], ["Cu", 0.632, 5.078, 8.997], ["Cu", 0.632, 16.049, 9.085], ["Cu", -0.632, 10.642, 9.113], ["Cu", 0.632, 1.571, 9.806], ["Cu", 1.896, 7.113, 9.84], ["Cu", 0.632, 12.672, 9.994], ["Cu", 1.896, 3.588, 10.6], ["Cu", 0.632, 9.159, 10.701], ["Cu", -0.632, 14.66, 10.854], ["Cu", 0.632, 5.588, 11.432], ["Cu", 1.896, 0.175, 11.488], ["Cu", -0.632, 11.238, 11.594], ["Cu", 0.632, 2.138, 12.241], ["Cu", 1.896, 7.588, 12.27], ["Cu", 0.632, 13.383, 12.644], ["Cu", 1.896, 4.079, 13.052], ["Cu", 0.632, 9.592, 13.119], ["Cu", -0.632, 15.756, 13.376], ["Cu", 0.632, 6.032, 13.88], ["Cu", -0.632, 11.585, 13.998], ["Cu", 1.896, 1.436, 14.236], ["Cu", 1.896, 7.996, 14.71], ["Cu", -0.632, 13.852, 14.883], ["Cu", 0.632, 3.565, 15.114], ["Cu", 0.632, 9.96, 15.553], ["Cu", 0.632, 15.928, 15.628], ["Cu", 1.896, 5.641, 15.984], ["Cu", -0.632, 11.9, 16.415], ["Cu", 0.632, 1.455, 16.457], ["Cu", 0.632, 7.684, 16.841], ["Cu", 0.632, 13.907, 17.102], ["Cu", 1.896, 3.501, 17.31], ["Cu", -0.632, 9.708, 17.703], ["Cu", -0.632, 15.918, 17.867], ["Cu", 0.632, 5.535, 18.169], ["Cu", 0.632, 11.744, 18.543], ["Cu", 1.896, 1.401, 18.682], ["Cu", 1.896, 7.565, 19.021], ["Cu", -0.632, 13.784, 19.284], ["Cu", 0.632, 3.418, 19.518], ["Cu", 0.632, 9.596, 19.869], ["Cu", 0.632, 15.809, 20.07], ["Cu", 1.896, 5.439, 20.363], ["Cu", -0.632, 11.635, 20.693], ["Cu", 0.632, 1.298, 20.887], ["Cu", 0.632, 7.465, 21.207], ["Cu", 0.632, 13.673, 21.465], ["Cu", 1.896, 3.319, 21.72], ["Cu", -0.632, 9.498, 22.042], ["Cu", -0.632, 15.701, 22.266], ["Cu", 0.632, 5.342, 22.556], ["Cu", 0.632, 11.537, 22.86], ["Cu", 1.896, 1.193, 23.087], ["Cu", 1.896, 7.37, 23.392], ["Cu", -0.632, 13.571, 23.653], ["Cu", 0.632, 3.216, 23.915], ["Cu", 0.632, 9.403, 24.217], ["Cu", 0.632, 15.598, 24.462], ["Cu", 1.896, 5.242, 24.746], ["Cu", -0.632, 11.436, 25.035], ["Cu", 0.632, 1.09, 25.286], ["Cu", 0.632, 7.271, 25.575], ["Cu", 0.632, 13.466, 25.84], ["Cu", 1.896, 3.115, 26.11], ["Cu", -0.632, 9.303, 26.394], ["Cu", -0.632, 15.493, 26.654], ["Cu", 0.632, 5.143, 26.934], ["Cu", 0.632, 11.334, 27.214]], "upper_crystal": {"fills_the_heights_above_A": 27.344, "vectors_A": [[2.5284, 0.0, 0.0], [-1.2642, 16.5314, 0.0], [0.0, 6.1872, 0.2734]], "atoms_A": [["Cu", 0.632, 7.465, 21.191]]}}, "run_times": ["r²SCAN relaxation between two leads, in our DFT code (148 atoms): 23 s on one H200.", "r²SCAN transmission in our DFT code (204 atoms): 4,924 s on one H200.", "PBEsol transmission in our DFT code (204 atoms): 3,160 s on one H200.", "transmission in our DFT code, with no result as it passed its time limit: 7,204 s on one H200.", "LAK transmission in our DFT code, in which at least one calculation stopped for want of memory (204 atoms): 899 s on 32 vCPUs (AMD EPYC).", "LAK transmission in our DFT code (204 atoms): 286 s on one H200."]}